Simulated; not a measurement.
{"formula": "Sc3CuAu2In3", "space_group": "P-62m", "property": "relaxed structure and formation energy", "method": {"name": "r²SCAN", "program": "our DFT code", "known_error": "On alloys and other crystals with few anions or none in our tests, it missed measured formation enthalpies by 0.05 eV per atom and volumes by 1.5% on average. Its competing phases and elements may have used any of our builds. Put on one zero, their energies agreed within 0.13 meV per atom in nine of ten, but about one magnetic run in fifty ended in another state."}, "notes": ["A learned potential took the relaxation's first steps, and DFT finished it. No distortion of lower symmetry was looked for, except any that an order of spins or orbitals brings, so the crystal may be unstable against one.", "The values with spin–orbit coupling rest on a further run, with no atom moved. All the others leave it out. In our tests on six compounds, our DFT code and VASP differed by 0.01 eV per atom on average in the coupling's effect on the formation energy.", "The hull is built from a list of measured and predicted phases of these elements, in the same method. Most of those were relaxed by a learned potential and then loosely by DFT, which in a few left the potential's cell as it was.", "In our tests the cohesive energies of 22 transition metals missed by 0.4 eV per atom on average, and a compound carries its elements' errors in proportion.", "The states at the Fermi level are averaged over about 0.1 eV.", "The formation energy is relative to hcp Sc (ferromagnetic in r²SCAN, unlike the real metal; the moments lower that metal by about 40 meV per Sc atom), fcc Cu, fcc Au and tetragonal In.", "Our list of phases has no other structure of this formula, so none was compared."], "structure": {"cell": {"a": 7.567, "c": 3.552}, "sites": [["Sc", "3f", 0.3967, 0, 0], ["Cu", "1a", 0, 0, 0], ["Au", "2d", "1/3", "2/3", 0.5], ["In", "3g", 0.7403, 0, 0.5]], "relaxed_in": "r²SCAN", "before_relaxation": {"source": "a calculated one from the Open Quantum Materials Database", "space_group": "P-62m", "cell": {"a": 7.651, "c": 3.558}, "sites": [["Sc", "3f", 0.3947, 0, 0], ["Cu", "1a", 0, 0, 0], ["Au", "2d", "1/3", "2/3", 0.5], ["In", "3g", 0.7388, 0, 0.5]]}}, "values": {"formation_energy_eV_per_atom": -0.677, "energy_above_hull_meV_per_atom": 0, "cohesive_energy_eV_per_atom": 4.01, "band_gap_eV": 0.0, "states_at_fermi_level_per_eV_per_atom": 0.23, "unenhanced_sommerfeld_coefficient_mJ_per_K2_per_mol_of_atoms": 0.54, "density_g_per_cm3": 8.83, "volume_Å3_per_atom": 19.57, "magnetic_order": "none", "formation_energy_with_spin_orbit_eV_per_atom": -0.697, "band_gap_with_spin_orbit_eV": 0.0, "states_at_fermi_level_with_spin_orbit_per_eV_per_atom": 0.23, "dimensions_of_bonding": 3, "is_polar": false, "nearest_neighbours_Å": {"Cu–In": 2.65, "Au–In": 2.84, "Sc–Au": 2.92}, "neighbours": {"Sc": "4 Au at 2.92 Å, 1 Cu at 3.00 Å, 6 In (2 at 3.15 and 4 at 3.18 Å) and 2 Sc at 3.55 Å", "Cu": "6 In at 2.65 Å and 3 Sc at 3.00 Å", "Au": "3 In at 2.84 Å and 6 Sc at 2.92 Å", "In": "2 Cu at 2.65 Å, 2 Au at 2.84 Å and 6 Sc (2 at 3.15 and 4 at 3.18 Å)"}, "shortest_distances_of_other_pairs_Å": {"In–In": 3.4, "Cu–Cu": 3.55, "Au–Au": 3.55}, "lowest_mixture_of_other_formulas": [{"formula": "Sc3Au2In3", "space_group": "P-62m", "share_of_atoms": 0.667, "formation_energy_eV_per_atom": -0.708, "structure_is_from": "OQMD"}, {"formula": "ScAuIn", "space_group": "P-62c", "share_of_atoms": 0.167, "formation_energy_eV_per_atom": -0.748, "structure_is_by_analogy": true}, {"formula": "ScCu4In", "space_group": "F-43m", "share_of_atoms": 0.167, "formation_energy_eV_per_atom": -0.3, "structure_is_from": "the Materials Project"}], "energy_above_that_mixture_meV_per_atom": -31}, "notes_on_the_results": {"notes": ["The relaxed crystal is itself among the listed phases, one from our own calculations.", "No lower state came from starting with parallel spins."]}, "run_times": {"relaxation_and_ground_state": ["The learned potential PET-MAD, first guess at the structure, which DFT may not use (9 atoms): 12 s on 4 vCPUs (AMD EPYC).", "Our DFT code, r²SCAN single point, 5 runs (9 atoms): from 16 s (63 k-points, spin-polarised) to 25 s (686 k-points) on 4 vCPUs (AMD EPYC), summing to 96 s.", "Our DFT code, r²SCAN relaxation (9 atoms, 275 k-points, 6 steps): 28 s on 4 vCPUs (AMD EPYC).", "Our DFT code, r²SCAN relaxation (9 atoms, 686 k-points, 5 steps): 17 s on 16 vCPUs (AMD EPYC).", "Our DFT code, r²SCAN single point with band energies (9 atoms, 297 k-points, bands at 140 k-points): 12 s on 16 vCPUs (AMD EPYC).", "Our DFT code, r²SCAN single point with density of states (9 atoms, 128 k-points, 1,024-point k-mesh for the density of states): 24 s on 4 vCPUs (AMD EPYC).", "Our DFT code, r²SCAN+SOC single point with density of states (9 atoms, 128 k-points, 1,024-point k-mesh for the density of states): 34 s on 16 vCPUs (AMD EPYC).", "Together these used 27 vCPU-minutes."]}}